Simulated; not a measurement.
{"formula": "RbSnSeS2", "space_group": "P-1", "property": "Bader charges", "method": {"name": "r²SCAN+rVV10, with Bader's analysis of the density", "program": "our DFT code", "known_error": "In our tests on over 100 crystals, our DFT code's and VASP's mean charges of an element differed by 0.01 e in the median, and by about 0.3 e at most, in perchlorates, where our DFT code's match a calculation with all the electrons."}, "notes": ["Sites are numbered by element in the order of the structure's list, and are given only where an element's atoms differ by 0.05 e or more.", "A Bader charge is not an oxidation state: in a salt it's usually smaller, and in an alloy it also counts how the atoms share the space.", "Our own script averages the atoms' charges, and gives any maximum of the density on a bond between two like atoms of a non-metal or metalloid to those atoms.", "The values leave out spin–orbit coupling.", "The remaining notes are on the crystal's structure and ground state.", "The gap in r²SCAN+rVV10 is typically 20 to 30% too narrow, by our tests."], "caution": "The crystal's structure or ground state is in some doubt; see the notes after the results.", "structure": {"cell": {"a": 6.836, "b": 6.65, "c": 7.762, "alpha": 95.1, "beta": 116, "gamma": 107.86}, "sites": [["Rb", "2i", 0.248, 0.1894, 0.3796], ["Sn", "2i", 0.2182, 0.5191, 0.9234], ["Se", "2i", 0.3309, 0.1889, 0.9396], ["S", "2i", 0.1652, 0.6188, 0.6071], ["S", "2i", 0.2261, 0.6862, 0.2196]], "relaxed_in": "r²SCAN+rVV10", "starting_structure": "a calculated one from the Open Quantum Materials Database"}, "values": {"mean_charges_e": {"Rb": 0.84, "Sn": 1.51, "Se": -0.84, "S": -0.75}, "charges_of_unlike_sites_e": {"S1": -0.52, "S2": -0.98}, "mean_basin_volumes_Å3": {"Rb": 29.2, "Sn": 17.4, "Se": 38.0, "S": 30.5}}, "ground_state": {"method": "r²SCAN+rVV10", "program": "our DFT code", "energy_above_hull_meV_per_atom": 15, "magnetic_order": "none"}, "notes_on_the_results": {"notes": ["The remaining notes are on the crystal's structure and ground state.", "Another structure of this formula, one from OQMD in space group P-1 too but with its atoms arranged differently, lies 10 meV per atom below the crystal."]}, "run_times": {"this_property": ["Our DFT code, r²SCAN+rVV10 single point with Bader charges (10 atoms, 150 k-points): 22 s on 16 vCPUs (Intel Xeon)."]}}